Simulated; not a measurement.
{"material": "A free film of polar orthorhombic (Pca2₁) ZrO2 with (110) faces, 8 layers of cations thick, at +3% biaxial strain, bare", "series": ["A free film of polar orthorhombic (Pca2₁) ZrO2 with (110) faces, 8 layers of cations thick, bare. What changes is the strain.", "A free film of a compound in the phase polar orthorhombic (Pca2₁) with (110) faces, 8 layers of cations thick, at +3% biaxial strain, bare. What changes is the compound.", "A free film of ZrO2 with faces that come from the fluorite cube's {110}, 8 layers of cations thick, at +3% biaxial strain, bare. What changes is the phase and its face."], "method": "Plane-wave PAW DFT in VASP 6.6.1, with static nuclei and a 600 eV cutoff, on a neutral periodic film of Zr16O32 with 14 Å of vacuum and a dipole correction. It was cut from the crystal's r²SCAN+rVV10 structure (indexed on a cell of 5.273, 5.062 and 5.085 Å at 90.0°, 90.0° and 90.0°), with a face of 5.237 × 7.529 Å at 90.0°. Energies are on a 2×1 k-mesh that is shifted off Γ. Levels are on a 2×2 one with Γ, which can miss a band's edge, and so are HSE06's energies, as differences from r²SCAN+rVV10's. One-shot HSE06 is HSE06's energy and levels on r²SCAN+rVV10's orbitals, without self-consistency. There is no vibrational energy, substrate or electrode. The learned potential PET-MAD, with an electrostatic term of ours, relaxed 242 arrangements of a face on 1 cut between the layers of cations, with the inside held, and then 22 whole films. It also relaxed 7 starts made from the forms that like films take at another thickness or strain, in a smaller cell or in a like compound. With steps from PET-MAD, r²SCAN+rVV10 relaxed 1 structure. No larger cell was searched, and no other phase unless this film or a like one fell into it. Every atom was free, with no symmetry. The other functionals' values are single points on that structure and on its crystal's. By our own marks, a film keeps its phase if at most a twentieth of its middle layers' bonds break, as few are new, and as vectors they lie within 0.35 Å of the crystal's on average. A bond that moves by over 1.2 Å counts as broken.", "known_errors": ["r²SCAN+rVV10's bare surface energies, as means over Wulff shapes, against 17 measured on oxides, nearly all by calorimetry on powders: 28% off on average (our mark is 25%), and 7 are too large in size; the changes between them are 79% off (mark 50%), and 37 of 49 go the right way. This missed our marks. The measurements disagree too: monoclinic ZrO2 has 3.45 J/m² by its heat of solution (Radha et al., 2009), and 1.93 by that of adsorbing water (Drazin and Castro, 2015).", "r²SCAN+rVV10's shifts of the outer atoms, against 18 from diffraction on TiO2, Al2O3, MgO and ZnO: 64% off on average (our mark is 40%), and 12 are too large in size; 16 of 18 have the right sign. This missed our marks.", "The crystals' ionisation energies in HSE06, one-shot or self-consistent, against 9 from photoemission on oxides and GaN: 7% off on average (our mark is 10%), and 3 are too large in size; the changes between them are 71% off (mark 50%), and 24 of 27 go the right way. This missed our marks.", "A search with twice the effort, from another seed, found a lower form, by over 0.02 J/m², in 0 of 40 bare films that keep their phase. The largest gain was 0.00 J/m², or 0% of their mean surface energy.", "The records give the forms so found, but a film with no such start may have missed as much.", "In PBEsol, Quantum ESPRESSO's energies for each area differ from VASP's by 1.1% on average, in 82 of our bare films.", "On average over the 319 of our bare ZrO2 films that had both, one-shot HSE06 differs from self-consistent HSE06 by 0.2% in the energy for each area, +0.05 eV (+0.6%) in the ionisation energy and +0.12 eV (+2.4%) in the gap."], "thickness_at_the_crystal's_density_nm": 1.43, "r²SCAN+rVV10_phase": "Of the 78 bonds that its middle has as cut, it has broken 0, and it has made 0 new. As vectors they lie 0.10 Å from the crystal's. The coordination there is 6.6. So it keeps its phase.", "energies": {"about": "The film's energy over that of its crystal under the same strain, for the area of its two faces, so it's their mean.", "surface_energy_J_per_m2": {"r²SCAN+rVV10": 1.73, "r²SCAN": 1.512, "PBEsol": 1.395, "LDA": 1.582, "one-shot HSE06": 1.394, "HSE06": 1.393, "spread_as_percent_of_the_main_value": 19}, "the_compound's_usual_phase": "monoclinic (P2₁/c)", "the_film's_energy_over_that_phase's_crystal_meV_per_cation": {"r²SCAN+rVV10": 639.6, "r²SCAN": 574.5, "PBEsol": 563.3, "LDA": 647.6, "one-shot HSE06": 566.9, "HSE06": 566.5}, "its_own_crystal's_part_of_that_meV_per_cation": {"r²SCAN+rVV10": 107.5, "r²SCAN": 109.4, "PBEsol": 134.2, "LDA": 161.1, "one-shot HSE06": 138.1, "HSE06": 138.0}}, "r²SCAN+rVV10_stress": {"about": "The film's stress beyond its crystal's, as the mean of its two faces. It's positive where a face would shrink, and x is along the cell's first axis.", "surface_stress_N_per_m": {"xx": -2.41, "yy": 0.77, "xy": -0.01}, "the_crystal's_own_GPa": {"xx": 11.78, "yy": 9.8, "xy": 0.02}}, "r²SCAN+rVV10_polarisation": {"cations'_mean_shift_against_the_anions_along_x_y_and_the_normal_A": {"in_the_crystal": [-0.246, 0.0, 0.0], "in_the_film's_middle": [-0.254, -0.001, 0.0]}, "about_that_shift": "The film's is the crystal's, plus the mean change in each middle cation's offset from the centre of the 8 anions that are its nearest in the unstrained crystal.", "that_shift_in_the_middle_along_the_crystal's_as_percent_of_it": 103}, "levels_eV": {"the_top's_vacuum_over_the_bottom's": {"r²SCAN+rVV10": 0.0, "r²SCAN": 0.0, "PBEsol": 0.0, "LDA": 0.0, "HSE06": -0.01}, "about_the_edges": "Against the vacuum beside each face. The film's own edges are its last filled and first empty levels, wherever in the film they lie. The crystal's edges are those of the bulk, placed by the mean potential at the middle layers' cations, so they leave out surface states and confinement.", "the_film's_own_edges": {"r²SCAN+rVV10": {"top": {"ionisation_energy": 6.1, "electron_affinity": 1.95}, "bottom": {"ionisation_energy": 6.11, "electron_affinity": 1.96}, "gap": 4.15}, "one-shot HSE06": {"top": {"ionisation_energy": 6.84, "electron_affinity": 1.5}, "bottom": {"ionisation_energy": 6.85, "electron_affinity": 1.5}, "gap": 5.35}, "HSE06": {"top": {"ionisation_energy": 6.77, "electron_affinity": 1.54}, "bottom": {"ionisation_energy": 6.78, "electron_affinity": 1.55}, "gap": 5.23}}, "the_crystal's_edges": {"r²SCAN+rVV10": {"top": {"ionisation_energy": 6.13, "electron_affinity": 1.82}, "bottom": {"ionisation_energy": 6.13, "electron_affinity": 1.83}, "gap": 4.3}, "one-shot HSE06": {"top": {"ionisation_energy": 6.87, "electron_affinity": 1.33}, "bottom": {"ionisation_energy": 6.88, "electron_affinity": 1.34}, "gap": 5.54}, "HSE06": {"top": {"ionisation_energy": 6.79, "electron_affinity": 1.37}, "bottom": {"ionisation_energy": 6.8, "electron_affinity": 1.38}, "gap": 5.42}}}, "r²SCAN+rVV10_structure": {"about": "Coordinations are Hoppe's effective ones, with their weighted bond lengths. An anion's charge is Bader's, with its hydrogens'. A face's anions are those down to 1.2 Å under its outer layer of cations.", "space_group_within_0.05_A": "P2_1", "its_cut_leaves_two_like_faces": true, "the_crystal": {"coordination": 6.5, "bond_A": 2.161, "bader_charge_e": 2.68, "anions": ["4 O on 3 cations at 2.14 Å, -1.33 e", "4 O on 4 cations at 2.23 Å, -1.35 e"]}, "layers_of_cations_from_the_top": {"coordination": [5.0, 6.3, 6.6, 6.5, 6.5, 6.6, 6.3, 5.0], "bond_A": [2.078, 2.157, 2.158, 2.164, 2.164, 2.158, 2.157, 2.077], "bader_charge_e": [2.59, 2.67, 2.68, 2.68, 2.68, 2.68, 2.67, 2.59]}, "spacings_between_them_A": [1.229, 2.24, 1.434, 2.134, 1.435, 2.24, 1.229], "their_changes_from_the_crystal's_percent": [-20.7, 10.0, -7.5, 4.8, -7.4, 10.0, -20.7], "each_face's_anions_and_any_foreign_ones_inside": {"top": ["1 O on 2 cations at 2.01 Å, -1.25 e", "4 O on 3 cations at 2.15 Å, -1.32 e"], "bottom": ["1 O on 2 cations at 2.01 Å, -1.25 e", "4 O on 3 cations at 2.15 Å, -1.32 e"]}, "cell_A": [[5.237, 0.0, 0.0], [0.0, 7.529, 0.0], [0.0, 0.0, 26.9]], "fractional_positions": {"O": "0.0726 0.1482 0.7397; 0.5227 0.5506 0.7394; 0.9939 0.5287 0.7301; 0.5873 0.0203 0.7202; 0.1036 0.8192 0.6916; 0.5013 0.3137 0.6648; 0.0004 0.2972 0.6577; 0.5949 0.7140 0.6575; 0.5015 0.0277 0.6088; 0.1047 0.6204 0.6079; 0.9968 0.0021 0.6009; 0.6056 0.5018 0.5769; 0.1053 0.2970 0.5572; 0.5025 0.7990 0.5313; 0.5986 0.1814 0.5258; 0.0042 0.7692 0.5251; 0.5043 0.5059 0.4749; 0.0990 0.0934 0.4742; 0.0026 0.4759 0.4687; 0.6060 0.9779 0.4428; 0.1056 0.7732 0.4230; 0.4974 0.2730 0.3991; 0.6046 0.6549 0.3921; 0.0020 0.2473 0.3913; 0.0948 0.5609 0.3425; 0.5011 0.9786 0.3423; 0.0021 0.9617 0.3352; 0.6040 0.4561 0.3084; 0.0874 0.2550 0.2797; 0.4941 0.7468 0.2700; 0.0229 0.7248 0.2607; 0.5732 0.1274 0.2603", "Zr": "0.7501 0.7623 0.7222; 0.7783 0.3012 0.7217; 0.2536 0.0664 0.6768; 0.2619 0.5444 0.6758; 0.7454 0.2546 0.5960; 0.7613 0.7777 0.5900; 0.2566 0.0260 0.5417; 0.2512 0.5391 0.5376; 0.7515 0.7355 0.4623; 0.7569 0.2483 0.4584; 0.2618 0.4975 0.4100; 0.2459 0.0205 0.4040; 0.7624 0.7313 0.3242; 0.7543 0.2093 0.3233; 0.2791 0.9747 0.2783; 0.2504 0.5130 0.2778"}}, "run_times": ["a crystal's r²SCAN+rVV10 relaxation in VASP, with steps from PET-MAD, 3 runs (12 atoms): 274 to 1,361 s each on 16 vCPUs (AMD EPYC, Intel Xeon).", "a search of the faces with the learned potential PET-MAD, 2 runs (48 atoms): 117 to 210 s each on 16 vCPUs (AMD EPYC, Intel Xeon).", "a film's r²SCAN+rVV10 relaxation in VASP, with steps from PET-MAD (48 atoms): 406 s on 16 vCPUs (AMD EPYC).", "relaxations with the learned potential PET-MAD, 3 runs (48 atoms): 29 to 73 s each on 8 vCPUs (AMD EPYC).", "a film's single points in VASP, in r²SCAN+rVV10, r²SCAN, PBEsol and the LDA, with Bader's charges by critic2 (48 atoms): 974 s on 16 vCPUs (AMD EPYC).", "a film's one-shot HSE06 single point in VASP, after one in r²SCAN+rVV10 (48 atoms): 833 s on 16 vCPUs (AMD EPYC).", "a film's HSE06 single point in VASP, after one in r²SCAN+rVV10 (48 atoms): 5,149 s on 32 vCPUs (AMD EPYC).", "a crystal's single points in VASP, in r²SCAN+rVV10, r²SCAN, PBEsol and the LDA, with Bader's charges by critic2, 2 runs (12 atoms): 146 to 159 s each on 8 vCPUs (AMD EPYC, Intel Xeon).", "a crystal's one-shot HSE06 single point in VASP, after one in r²SCAN+rVV10, 4 runs (12 atoms): 171 to 404 s each on 8 vCPUs (AMD EPYC).", "a crystal's HSE06 single point in VASP, after one in r²SCAN+rVV10, 4 runs (12 atoms): 888 to 1,197 s each on 32 vCPUs (AMD EPYC, Intel Xeon).", "a crystal's single points in VASP, in r²SCAN+rVV10, r²SCAN, PBEsol and the LDA, with Bader's charges by critic2, 2 runs (12 atoms): 179 to 240 s each on 16 vCPUs (AMD EPYC)."]}